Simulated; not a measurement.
{"film": "amorphous InGaZnO₄", "defect": "an oxygen vacancy", "method": "Plane-wave PAW DFT in VASP 6.6.1, with the potentials In_d, Ga_d_GW, Zn, O and H, at 450 eV, in a periodic amorphous cell of about 72 metal atoms, made self-consistent at the one k-point (¼, ¼, ¼). Each run begins with a rough one in PBEsol, which in a charged cell gives a BRMIX warning, as it starts from neutral atoms. Every run is a single point at a structure that r²SCAN relaxed in our DFT code, in a cell that a learned potential had quenched. A defect's structure is a minimum from a search about one site. It needn't be the lowest there, nor its charge the stable one. The cell has one defect for about 100 O, and a uniform background cancels any charge. Its O are matched to the perfect film's by the least movement, which also names any vacant site, and a distance from the defect is from the nearest of that site and its H. r²SCAN and LAK are meta-GGAs, and HSE06 is a screened hybrid. A hyperfine coupling, as ESR or ENDOR sees it, is between the cell's one unpaired electron and a nucleus, with the atoms at rest, scalar relativity and no spin–orbit coupling. It has an isotropic (Fermi contact) part and a dipolar one, and its principal values include both. The core's polarisation is included for O, and left out for the metals. The nuclear g-factors are 5.586 for ¹H, −0.758 for ¹⁷O, 1.231 for ¹¹⁵In, 1.344 for ⁶⁹Ga and 0.350 for ⁶⁷Zn, from PySCF's table. An atom's spin is that within its own sphere, so the atoms' spins add up to less than one, and H's small sphere holds only about 37% of a neutral H atom's. The spread is the share of the atoms over which the spin lies, by the participation ratio of their spins' sizes. The pattern's standard deviation is that in field of all the ESR lines together, resolved splittings included, from the couplings of all the cell's In, Ga and H, taken as those isotopes, over all directions, at a g of 2 and in a much greater field. It isn't one line's width, and where one nucleus gives most of it, ESR may see separate lines. In, Ga and Zn count as bonded to O within 2.65, 2.35 and 2.5 Å, and to H within 2.45, 2.2 and 2.25, and H to O within 1.3.", "film's_making": "The film is modelled by 8 cubic, periodic and stoichiometric cells of 168 atoms, with no surface and no hydrogen of their own. A learned potential cooled each from a melt, at 10 K/ps from 1,900 to 700 K, at no pressure. r²SCAN relaxed the cells to zero pressure, though a cube keeps a shear stress of about 1 GPa, and aged them: it put a vacancy (neutral, and +2) or a proton at each O, or a hydride beside each metal atom, relaxed, undid that and relaxed again, and kept any form that was over 0.04 eV lower with no O–O or metal–metal bond. A wider search can still find lower ones. A sputtered or ALD film isn't made so, and its structure may differ.", "known_errors": "Such a form is almost never the stable one, and many sites have none. Of about 2,100, 99% lay over the mean of the two neighbouring charges in HSE06, and a neutral H atom by 1.7 to 3.2 eV. In eight small radicals in r²SCAN, each element's largest principal values were on average within 3% of those of PySCF with all electrons. In another, whose spin lies in a p orbital of O, r²SCAN's isotropic part there was 50% too large, and HSE06's 4%. At a Zn with spin in its d shell, the core's term that is left out can exceed the isotropic coupling. In six defects' cells in r²SCAN, four k-points moved the largest isotropic coupling by at most 3%, though in three the gap closed, so a larger cell, which wasn't tried, might not hold the electron so. LAK's and HSE06's values are at r²SCAN's structure, and would differ at their own. No second code has repeated a film.", "lab_check": "Against the largest principal values at ten nuclei, of interstitial Zn in ZnSe, H in CaF₂, muonium in MgO and the radicals ZnH, GaO and InO, HSE06's median miss was 5%, with eight within 30%, which passes our bars of 15% and three quarters. r²SCAN's was 5%, and LAK's 6%. But the only Ga and In among them, in GaO and InO, were 46 and 68% too small in HSE06, 30 and 44% in r²SCAN, and 10 and 12% in LAK. We found no measured coupling of a vacancy, or in a film.", "series": "Hyperfine couplings: oxygen vacancies in amorphous InGaZnO₄", "cell": {"name": "cell 8, site 160", "atoms_with_no_defect": "In24 Ga24 Zn24 O96", "side_Å": 12.92, "film's_density_g/cm³": 5.84}, "charge": "+1", "metals_about_the_vacant_site_in_the_perfect_film": "InZn3", "atoms_within_4_Å_of_the_defect_or_described_below,_by_their_numbers_in_this_cell,_xyz_in_Å": "the vacant site: 0.00 0.00 0.00; Zn 50: -1.75 -0.06 0.78; Zn 58: 0.17 0.49 -2.05; In 9: 0.60 -1.84 0.92; O 103: -0.76 2.04 -1.30; Zn 53: 0.58 2.47 -0.06; O 77: -1.81 -2.11 0.72; O 82: 2.63 -1.04 0.55; O 164: 2.01 0.01 -2.13; O 105: 1.61 1.95 1.64; O 141: 1.13 -2.61 -1.08; O 92: -1.71 1.03 2.33; O 107: 0.34 -1.17 2.98; Ga 42: 2.60 -1.50 -1.26; O 159: -3.31 0.46 -0.11; O 135: -1.05 0.12 -3.47; Ga 47: -0.72 0.19 3.63; Zn 60: -2.58 -2.48 -1.07; O 149: 2.25 2.82 -1.12; O 130: -1.38 -2.42 -2.56; Zn 54: 2.22 0.82 3.18; In 6: 1.71 -2.39 4.06; Ga 38: -2.99 -2.86 1.96", "about_this_form": ["A wider search in r²SCAN has since found a lower form at this site and charge.", "In r²SCAN this form's highest filled level lies over the conduction edge or within 0.6 eV of it, so in a larger cell the band may take its electrons."], "electrons": "one more than O²⁻, OH⁻, H⁻ and H₂ need", "spin's_spread": {"r²SCAN": 0.079, "LAK": 0.071, "HSE06": 0.059}, "atom_with_the_most_spin_in_its_sphere": {"r²SCAN": "In 9", "LAK": "In 9", "HSE06": "In 9"}, "nuclei,_which_are_any_H_and_the_atoms_with_the_most_spin_or_contact_density": [{"nucleus": "¹¹⁵In of atom 9", "neighbours": "O at 2.08, 2.19, 2.21, 2.22 and 2.42 Å; nearest metal Zn at 2.95 Å", "from_the_defect_Å": 2.14, "in_the_perfect_film": "O at 2.09, 2.10, 2.22, 2.22, 2.24 and 2.51 Å; nearest metal Ga at 2.96 Å", "moved_from_there_Å": 0.12, "spin_in_s,_p_and_d": {"r²SCAN": "0.074 0.039 0.006", "LAK": "0.078 0.044 0.004", "HSE06": "0.089 0.043 0.007"}, "isotropic_coupling_MHz": {"r²SCAN": 2268, "LAK": 2161, "HSE06": 2515}, "principal_values_MHz": {"r²SCAN": [2222, 2225, 2356], "LAK": [2110, 2113, 2260], "HSE06": [2464, 2466, 2616]}}, {"nucleus": "⁶⁷Zn of atom 50", "neighbours": "O at 1.86, 1.90 and 2.05 Å; nearest metal In at 2.95 Å", "from_the_defect_Å": 1.92, "in_the_perfect_film": "O at 1.87, 1.92, 1.94 and 2.13 Å; nearest metal Zn at 3.05 Å", "moved_from_there_Å": 0.12, "spin_in_s,_p_and_d": {"r²SCAN": "0.034 0.031 0.006", "LAK": "0.036 0.033 0.006", "HSE06": "0.037 0.033 0.006"}, "isotropic_coupling_MHz": {"r²SCAN": 158, "LAK": 157, "HSE06": 161}, "principal_values_MHz": {"r²SCAN": [150, 153, 170], "LAK": [149, 151, 171], "HSE06": [153, 156, 174]}}, {"nucleus": "¹⁷O of atom 77", "neighbours_(and_how_many_O_each_metal_has)": "Ga at 1.88 Å (4 O), Zn at 1.98 Å (4 O), Zn at 2.05 Å (3 O), In at 2.42 Å (5 O)", "from_the_defect_Å": 2.87, "in_the_perfect_film": "Ga at 1.84 Å (4 O), Zn at 1.95 Å (4 O), Zn at 2.13 Å (4 O), In at 2.51 Å (6 O)", "moved_from_there_Å": 0.02, "spin_in_s,_p_and_d": {"r²SCAN": "0.015 0.041 0.000", "LAK": "0.014 0.045 0.000", "HSE06": "0.016 0.040 0.000"}, "isotropic_coupling_MHz": {"r²SCAN": -138, "LAK": -138, "HSE06": -150}, "principal_values_MHz": {"r²SCAN": [-130, -130, -154], "LAK": [-130, -130, -153], "HSE06": [-141, -142, -167]}}, {"nucleus": "¹⁷O of atom 141", "neighbours_(and_how_many_O_each_metal_has)": "Ga at 1.85 Å (4 O), Ga at 1.85 Å (4 O), In at 2.21 Å (5 O)", "from_the_defect_Å": 3.04, "in_the_perfect_film": "Ga at 1.83 Å (4 O), Ga at 1.85 Å (4 O), In at 2.24 Å (6 O)", "moved_from_there_Å": 0.12, "spin_in_s,_p_and_d": {"r²SCAN": "0.004 0.033 0.000", "LAK": "0.004 0.035 0.000", "HSE06": "0.005 0.034 0.000"}, "isotropic_coupling_MHz": {"r²SCAN": -40.3, "LAK": -40.9, "HSE06": -43.1}, "principal_values_MHz": {"r²SCAN": [-33.6, -33.7, -53.4], "LAK": [-34.3, -34.4, -53.8], "HSE06": [-36.1, -36.2, -56.9]}}, {"nucleus": "⁶⁹Ga of atom 38", "neighbours": "O at 1.83, 1.86, 1.86 and 1.88 Å; nearest metal Zn at 3.08 Å", "from_the_defect_Å": 4.58, "in_the_perfect_film": "O at 1.84, 1.84, 1.87 and 1.87 Å; nearest metal Zn at 3.05 Å", "moved_from_there_Å": 0.03, "spin_in_s,_p_and_d": {"r²SCAN": "0.007 0.005 0.001", "LAK": "0.007 0.005 0.001", "HSE06": "0.007 0.005 0.001"}, "isotropic_coupling_MHz": {"r²SCAN": 148, "LAK": 138, "HSE06": 135}, "principal_values_MHz": {"r²SCAN": [144, 145, 155], "LAK": [134, 134, 146], "HSE06": [131, 131, 143]}}, {"nucleus": "¹¹⁵In of atom 6", "neighbours": "O at 2.07, 2.13, 2.14, 2.17 and 2.34 Å; nearest metal Ga at 3.28 Å", "from_the_defect_Å": 5.01, "in_the_perfect_film": "O at 2.07, 2.12, 2.14, 2.18 and 2.34 Å; nearest metal Ga at 3.28 Å", "moved_from_there_Å": 0.03, "spin_in_s,_p_and_d": {"r²SCAN": "0.005 0.002 0.000", "LAK": "0.005 0.001 0.000", "HSE06": "0.005 0.002 0.000"}, "isotropic_coupling_MHz": {"r²SCAN": 163, "LAK": 132, "HSE06": 142}, "principal_values_MHz": {"r²SCAN": [161, 161, 166], "LAK": [129, 130, 135], "HSE06": [139, 140, 146]}}], "ESR_pattern's_standard_deviation_mT": {"whole": {"r²SCAN": 234.4, "LAK": 222.9, "HSE06": 259.2}, "without_the_nucleus_that_adds_most": {"r²SCAN": 27.1, "LAK": 21.8, "HSE06": 23.0}}, "run_times": ["r²SCAN single point with spin, and hyperfine couplings, in VASP (167 atoms): 2,558 s on 16 vCPUs (AMD EPYC).", "LAK single point with spin, and hyperfine couplings, in VASP (167 atoms): 1,662 s on 16 vCPUs (Intel Xeon).", "HSE06 single point with spin, and hyperfine couplings, in VASP (167 atoms): 5,357 s on 32 vCPUs (Intel Xeon)."]}